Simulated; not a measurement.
{"formula": "Ga2Ti7O6", "space_group": "C2/m", "property": "relaxed structure and formation energy", "method": {"name": "r²SCAN", "program": "dft", "known_error": "On oxides and halides in our tests, it missed measured formation enthalpies by 0.07 eV per atom and volumes by 1% on average. Its competing phases and elements may have used any of our builds. Put on one zero, their energies agreed within 0.13 meV per atom in nine of ten, but about one magnetic run in fifty ended in another state."}, "notes": ["A learned potential took the relaxation's first steps, and DFT finished it. No distortion of lower symmetry was looked for, except any that an order of spins or orbitals brings, so the crystal may be unstable against one.", "The hull is built from a list of measured and predicted phases of these elements, in the same method. Most of those were relaxed by a learned potential and then loosely by DFT, which in a few left the potential's cell as it was.", "In our tests the cohesive energies of 22 transition metals missed by 0.4 eV per atom on average, and a compound carries its elements' errors in proportion.", "The states at the Fermi level are averaged over about 0.1 eV.", "A label such as Ti1 counts that element's sites, in the structure's order.", "The formation energy is relative to α-Ga, ω-Ti (lower in r²SCAN than its usual form) and O₂ molecules.", "Our list of phases has no other structure of this formula, so none was compared."], "structure": {"cell": {"a": 17.243, "b": 2.964, "c": 7.213, "beta": 105.86}, "sites": [["Ga", "4i", 0.0619, 0, 0.6874], ["Ti", "2a", 0, 0, 0], ["Ti", "4i", 0.2101, 0, 0.6541], ["Ti", "4i", 0.3385, 0, 0.0394], ["Ti", "4i", 0.4259, 0, 0.6194], ["O", "4i", 0.2343, 0, 0.1475], ["O", "4i", 0.3108, 0, 0.5414], ["O", "4i", 0.4193, 0, 0.8831]], "relaxed_in": "r²SCAN", "before_relaxation": {"source": "a calculated one from the Open Quantum Materials Database", "space_group": "C2/m", "cell": {"a": 17.31, "b": 2.956, "c": 7.231, "beta": 105.89}, "sites": [["Ga", "4i", 0.0623, 0, 0.6875], ["Ti", "2a", 0, 0, 0], ["Ti", "4i", 0.2101, 0, 0.6553], ["Ti", "4i", 0.3378, 0, 0.0384], ["Ti", "4i", 0.4266, 0, 0.6198], ["O", "4i", 0.2339, 0, 0.1471], ["O", "4i", 0.3111, 0, 0.5434], ["O", "4i", 0.4185, 0, 0.8834]]}}, "values": {"formation_energy_eV_per_atom": -2.352, "energy_above_hull_meV_per_atom": 0, "cohesive_energy_eV_per_atom": 6.05, "band_gap_eV": 0.0, "states_at_fermi_level_per_eV_per_atom": 0.33, "unenhanced_sommerfeld_coefficient_mJ_per_K2_per_mol_of_atoms": 0.78, "density_g_per_cm3": 5.34, "volume_Å3_per_atom": 11.82, "magnetic_order": "none", "dimensions_of_bonding": 3, "is_polar": false, "nearest_neighbours_Å": {"Ti–O": 1.91, "Ga–Ti": 2.63}, "neighbours": {"Ga": "8 Ti at 2.63 to 2.75 Å and 3 Ga (1 at 2.95 and 2 at 2.96 Å)", "Ti1": "4 O at 2.05 Å, 2 Ga at 2.75 Å and 10 Ti (2 at 2.96, 4 at 3.07 and 4 at 3.23 Å)", "Ti2": "5 O (2 at 2.01, 2 at 2.10 and 1 at 2.11 Å), 1 Ga at 2.63 Å and 9 Ti at 2.96 to 3.27 Å", "Ti3": "4 O (1 at 2.02, 1 at 2.15 and 2 at 2.16 Å), 2 Ga at 2.68 Å and 9 Ti at 2.96 to 3.30 Å", "Ti4": "2 O at 1.91 and 1.94 Å (87° apart), 4 Ga (2 at 2.70 and 2 at 2.72 Å) and 6 Ti (2 at 2.96, 2 at 3.01 and 2 at 3.07 Å)", "O1": "5 Ti (2 at 2.10, 1 at 2.15 and 2 at 2.16 Å)", "O2 and O3": "4 Ti at 1.91 to 2.11 Å"}, "lowest_mixture_of_other_formulas": [{"formula": "TiO", "space_group": "P-62m", "share_of_atoms": 0.8, "formation_energy_eV_per_atom": -2.804, "structure_is_from": "the Materials Project"}, {"formula": "TiGa2", "space_group": "I4_1/amd", "share_of_atoms": 0.2, "formation_energy_eV_per_atom": -0.483, "structure_is_from": "the Materials Project"}], "energy_above_that_mixture_meV_per_atom": -12}, "notes_on_the_results": {"notes": ["Through its 2 to 5 O, each Ti shares edges with 0 to 5 Ti, and corners with 6 to 9 Ti (Ti–O–Ti 87 to 171°). That count leaves out Ga.", "No lower state came from starting with parallel or opposed spins. The first, coarse run had moments, which died in the relaxation."]}, "run_times": {"relaxation_and_ground_state": ["r²SCAN single point, 11 runs (15 atoms): from 9 s (225 k-points, light settings) to 61 s (225 k-points, spin-polarised, light settings) on 4 vCPUs, summing to 5.3 min.", "r²SCAN single point, 2 runs (spin-polarised, light settings): 3 s (15 atoms, 225 k-points) and 4 s (30 atoms, 120 k-points) on one H100 GPU.", "r²SCAN relaxation, 2 runs (15 atoms, 225 k-points, spin-polarised, 8 steps): 5 s each on one H100 GPU.", "r²SCAN single point with band energies (15 atoms, 320 k-points, bands at 364 k-points): 19 s on 16 vCPUs (AMD EPYC).", "Together these used 26 vCPU-minutes and 17 s of an H100."]}}